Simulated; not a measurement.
{"formula": "Ti3Sn7O20", "space_group": "Cmmm", "property": "point defect", "of": {"defect": "interstitial H"}, "method": {"name": "HSE06 supercell at one k-point, with the atoms held where r²SCAN left them after a search in PBEsol, and corrected for its size", "program": "VASP 6.6.1, with our DFT code for the band gap and the permittivities, and pydefect 0.10.1 for the correction", "known_error": "This sort of defect wasn't checked systematically, but donors' levels deeper than 0.1 eV were 0.3 eV from measured ones on average, and anion vacancies' 0.5 eV."}, "notes": ["Charges from +1 to −1 were calculated, in a supercell of 120 atoms whose images lie 9.4 Å apart. There, at one mean-value k-point, away from Γ, VASP relaxed eleven defect structures with PBEsol, and then, with r²SCAN, the best at each charge that the defect held. A relaxation stops, often at its first step in the second functional, once it is predicted to gain under 4 meV more in the first or 8 meV in the second, and that gain is counted. One that runs out of steps may have up to 50 meV left. The size correction (after Kumagai and Oba) uses a static permittivity of 20 to 23 by axis.", "Only its likeliest places were calculated, so a lower one may have been missed. Only the nearest neighbours are listed, so longer bonds may be left out.", "In such a compound of Ti, HSE06's gap may be too wide as well as too narrow, and the levels' depths err with it.", "The remaining notes are on the crystal's structure and ground state.", "The gap in r²SCAN is typically 20 to 30% too narrow, by our tests."], "structure": {"cell": {"a": 6.657, "b": 6.662, "c": 15.678}, "sites": [["Ti", "2a", 0, 0, 0], ["Ti", "4l", 0, 0.5, 0.2995], ["Sn", "2c", 0.5, 0, 0.5], ["Sn", "4k", 0, 0, 0.1993], ["Sn", "4k", 0, 0, 0.3975], ["Sn", "4l", 0, 0.5, 0.0995], ["O", "4h", 0.1942, 0, 0.5], ["O", "4i", 0, 0.2972, 0], ["O", "8n", 0, 0.3088, 0.2032], ["O", "8n", 0, 0.3092, 0.3955], ["O", "8o", 0.1912, 0, 0.0959], ["O", "8o", 0.2029, 0, 0.2987]], "relaxed_in": "r²SCAN", "starting_structure": "a calculated one from the Materials Project"}, "values": {"host_band_gap_eV": 3.7, "stable_charges": [1, 0], "further_charges_may_be_stable": true, "transition_levels": [{"charges": "+1/0", "above_valence_band_eV": 3.2, "below_conduction_band_eV": 0.5}]}, "ground_state": {"method": "r²SCAN", "program": "our DFT code", "energy_above_hull_meV_per_atom": 30, "magnetic_order": "none"}, "notes_on_the_results": {"notes": ["VASP then ran HSE06 on two of the defect's structures and on the perfect cell, with the atoms held. Those are the states that were stable in r²SCAN or might become so, and the hybrid hasn't tested any other charge. The valence-band top is the perfect cell's highest level, moved by r²SCAN's step from its k-point to the true top, and the gap of 3.7 eV is HSE06's by our DFT code. These values leave out spin–orbit coupling, which hardly changes the ground state's gap.", "As the Fermi level rises through the gap, the defect's charge goes from +1 to 0. (+1/0) lies 3.20 eV above the valence-band top and 0.50 eV below the conduction-band bottom. No negative state was found to be stable in the gap (but no starting structure put a second electron into the first one's distortion).", "Counting from the valence-band top, the study from r²SCAN's energies, in the same gap, has (+1/0) at 3.18 eV. That study's energy at a charge of 0 isn't plain r²SCAN's, whose self-interaction tends to spread a carrier. The trapped electron's energy is taken from its orbital, as calculated in the same structure without that carrier.", "At a charge of +1, it has 1 O at 1.00 Å. At a charge of 0, with one unpaired electron and 85% of the atoms' spin on one Ti, it has 1 O at 0.99 Å.", "With self-interaction taken out, the study in r²SCAN traps an electron 0.52 eV from the conduction-band bottom, at a charge of 0. Methods can differ by half an eV or more on such a carrier, even on one structure."]}, "run_times": {"this_property": ["Our DFT code, r²SCAN single point (30 atoms, 32 k-points): 15 s on 4 vCPUs (Intel Xeon 6975P-C).", "Our DFT code, HSE06 single point with band energies (30 atoms, 36 k-points, bands at 2 k-points): 78 s on 16 vCPUs (AMD EPYC 9R45).", "Our DFT code, r²SCAN single point with band energies (30 atoms, 50 k-points, bands at 4 k-points): 11 s on 4 vCPUs (AMD EPYC 9R45).", "Our DFT code, r²SCAN DFPT Γ-point phonons, permittivity and Born charges with their ground state (30 atoms, 50 k-points, further k-points of its own for the field's response): 5.3 min on 4 vCPUs (AMD EPYC 9R45).", "pydefect, finite-size charge corrections, 17 runs: 2 to 9 s each on 4 vCPUs (AMD EPYC), summing to 60 s.", "Its runs, timed or not, include those on the perfect crystal, and the semilocal search for the defect's structures."]}}